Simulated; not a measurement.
{"subject": "Diffusion of La along the Σ11 (113)[1-10] symmetric tilt boundary of Ir (fcc)", "series": ["Solutes and the host's own atoms diffusing along the Σ11 (113)[1-10] symmetric tilt boundary of Ir (fcc), in which the moving element changes", "Diffusion of La along grain boundaries of Ir (fcc), in which the boundary changes", "Diffusion of La along the Σ11 (113)[1-10] symmetric tilt boundary of metals, in which the host changes"], "method": "Plane-wave PAW r²SCAN, at a cutoff of 570 eV, with no spin–orbit coupling, zero-point energy, tunnelling or entropy. The periodic cell has 154 sites and one defect, 9.0 Å from its images. Its size is fixed, as are the atoms at its second boundary, 12.9 Å away. The perfect crystal's cell has 108 sites, and meshes that are about as dense. A learned potential proposed the defect's forms and the hops between them, some of several atoms at once, within about 4.5 Å of the boundary. An optimiser of ours then relaxed on r²SCAN's forces the forms that might be lowest, and the forms and saddles of the lowest routes, aiming at 0.03 eV/Å, on 4 k-points and with a Gaussian smearing of 0.25 eV. Those runs had no spin. It passed by those of the host's hops that the potential, corrected by the case's DFT results, put about 0.3 eV or more under their route's top. Hops in which atoms pass from site to site in a ring round the cell were left out. Each relaxed hop was traced from end to end, in steps that move no atom by more than about 1 Å, so a short one may have no points but its ends and its top. No frequencies were calculated. Each energy is a single point on 28 k-points, with a search for lower electronic states, extrapolated from a smearing of 0.15 eV. There the program solves a few k-points and interpolates to the rest, and the search's trials take a coarser mesh. The other methods are such single points on r²SCAN's deciding structures, on 28 k-points, scaled to their own volume of Ir: PBEsol (330 eV, lengths × 0.9959) and RPBE (330 eV, lengths × 1.011). Lengths, charges and moments are r²SCAN's. A route is a chain of hops that carries La on without end, at least partly along the named direction, and its migration barrier is its highest point over that defect's lowest form. A guest and its vacancy or extra atom travel together, within about half the cell's width, so routes on which they part are left out. Each activation energy counts from the lowest state in its own cell, so where the boundary binds the mover it can have a higher one than the crystal and still carry more. An activation energy adds the cost of forming that defect from the lowest state of La in the same cell, with the host's atoms taken from or given to the perfect crystal.", "known_errors": "In random cases without a gap, a second search, twice as hard and on another potential, changed the easiest direction's value by 0.03 eV on average (2% of the mean value), and by over 0.1 eV in 4 of 32, and the other direction's by 0.02 eV on average (1% of the mean value), and by over 0.1 eV in 3 of 32. In tests, mostly of metals' grain boundaries, a new search in a cell of about twice the area changed the easiest direction's value by 0.15 eV on average (8% of the mean value), and by over 0.1 eV in 7 of 12, and the other direction's by 0.13 eV on average (6% of the mean value), and by over 0.1 eV in 3 of 11. One ordered boundary or interface at 0 K isn't a real one, which is more disordered and has many routes.", "lab_check": "This sort missed its lab check, of activation energies in metals. Differences between guests in one metal were off by 0.41 eV, or 148% of their measured size. Differences between metals' self-diffusion were off by 0.50 eV, or 54% of their measured size. Most guests' measurements are of the triple product, which includes segregation, and were compared with the route's top over the guest in the perfect crystal. The median of three of our higher-energy boundaries stood for a polycrystal. Each was taken in its easiest direction, though a real polycrystal needs the harder ones too.", "clean_boundary": {"method": "r²SCAN", "crystal": "fcc", "sigma": 11, "disorientation_deg": 50.48, "energy_J_m2": 0.605, "excess_volume_A": 0.13, "work_of_separation_J_m2": 5.66, "roomiest_hole_radius_A": 2.08, "roomiest_hole_radius_in_the_bulk_A": 1.92, "repeat_in_coincidence_cells": 1, "found_by": "A search of 2,755 trials on interatomic potentials, ranked by the learned PET-MAD, varied the grains' slide, the boundary's number of atoms and its repeat, at the crystal's composition. r²SCAN relaxed the lowest candidates, and this is the lowest of those that ended soundly, or the simplest that ties with it."}, "in_the_perfect_crystal": [{"defect": "La on a site", "searched": {"PET-MAD": {"starts": 5, "forms": 1}, "r²SCAN": {"forms": 1}}, "forms": [{"form": "A", "La": {"neighbours_A": {"Ir": [2.82, 2.82, 2.82, 2.82, 2.82, 2.82, 2.82, 2.82, 2.82, 2.82, 2.82, 2.82]}, "next_atom_beyond_those_A": 3.83, "Voronoi_volume_A3": 15.8, "from_the_nearest_Ir_site_A": 0.0, "Bader_charge_e": 1.28}, "over_the_lowest_form_eV": {"r²SCAN": 0.0}}], "lowest_form_over_the_lowest_state_of_La_here_eV": {"r²SCAN": 0.0, "PBEsol": 0.0, "RPBE": 0.0}}, {"defect": "La in place of Ir, with one Ir vacancy", "searched": {"PET-MAD": {"starts": 20, "forms": 6, "paths": 22}, "r²SCAN": {"forms": 2, "paths": 1, "further_tops_looked_at": 1}}, "forms": [{"form": "A", "La": {"neighbours_A": {"Ir": [2.66, 2.66, 2.66, 2.66, 2.88, 2.88, 3.08, 3.08, 3.08, 3.08, 3.3, 3.41, 3.41]}, "next_atom_beyond_those_A": 3.88, "Voronoi_volume_A3": 18.4, "from_the_nearest_Ir_site_A": 0.62, "Bader_charge_e": 1.35}, "emptiest_Ir_site_before_it_was_emptied": {"neighbours_A": {"Ir": [2.72, 2.72, 2.72, 2.72, 2.72, 2.72, 2.72, 2.72, 2.72, 2.72, 2.72, 2.72]}, "next_atom_beyond_those_A": 3.84, "Voronoi_volume_A3": 14.2}, "nearest_atom_to_that_site_now_A": 2.1, "La_to_that_A": 2.1, "over_the_lowest_form_eV": {"r²SCAN": 0.0}}, {"form": "B", "La": {"neighbours_A": {"Ir": [2.81, 2.81, 2.81, 2.82, 2.82, 2.82, 2.82, 2.82, 2.83, 2.83, 2.84, 2.84]}, "next_atom_beyond_those_A": 3.81, "Voronoi_volume_A3": 15.9, "from_the_nearest_Ir_site_A": 0.04, "Bader_charge_e": 1.28}, "emptiest_Ir_site_before_it_was_emptied": {"neighbours_A": {"Ir": [2.72, 2.72, 2.72, 2.72, 2.72, 2.72, 2.72, 2.72, 2.72, 2.72, 2.72, 2.72]}, "next_atom_beyond_those_A": 3.84, "Voronoi_volume_A3": 14.2}, "nearest_atom_to_that_site_now_A": 2.59, "La_to_that_A": 4.67, "over_the_lowest_form_eV": {"r²SCAN": 1.24}}], "lowest_form_over_the_lowest_state_of_La_here_eV": {"r²SCAN": 0.38, "PBEsol": 0.68, "RPBE": 0.43}, "main_hops": [{"hop": 1, "between_forms": ["A", "B"], "atoms_that_move_A": [["Ir", 2.6], ["La", 2.07]], "La_at_the_top": {"neighbours_A": {"Ir": [2.69, 2.69, 2.71, 2.74, 2.85, 2.86, 2.97, 2.98, 2.99, 3.01, 3.08, 3.13]}, "next_atom_beyond_those_A": 3.55, "Voronoi_volume_A3": 17.0, "Bader_charge_e": 1.34}, "top_over_its_two_ends_eV": {"r²SCAN": [2.61, 1.36]}, "top_over_the_lowest_form_eV": {"r²SCAN": 2.61}}], "lowest_route_in_any_direction": {"hops_in_a_repeat": 7, "repeat_A": 2.72, "highest_hop": 1, "migration_barrier_eV": {"r²SCAN": 2.61, "PBEsol": 2.71, "RPBE": 2.41}}}, {"defect": "La as an interstitial, or on a site beside an interstitial Ir atom", "not_calculated": "The learned potential put this defect's forms, and any routes that it found, over 1 eV above another's."}], "at_the_boundary": [{"defect": "La on a site", "searched": {"PET-MAD": {"starts": 20, "forms": 4}, "r²SCAN": {"forms": 1}}, "forms": [{"form": "A", "La": {"height_A": 0.0, "neighbours_A": {"Ir": [2.78, 2.78, 2.84, 2.84, 2.84, 2.85, 2.85, 2.85, 2.96, 2.96, 2.96, 2.96]}, "next_atom_beyond_those_A": 3.74, "Voronoi_volume_A3": 16.9, "from_the_nearest_Ir_site_A": 0.19, "Bader_charge_e": 1.35}, "over_the_lowest_form_eV": {"r²SCAN": 0.0}}], "lowest_form_over_the_lowest_state_of_La_here_eV": {"r²SCAN": 1.83, "PBEsol": 1.47, "RPBE": 1.6}}, {"defect": "La in place of Ir, with one Ir vacancy", "searched": {"PET-MAD": {"starts": 103, "forms": 76, "paths": 402}, "r²SCAN": {"forms": 14, "paths": 12, "further_tops_looked_at": 6}}, "forms": [{"form": "A", "La": {"height_A": 0.0, "neighbours_A": {"Ir": [2.68, 2.78, 2.78, 3.05, 3.05, 3.05, 3.05, 3.31, 3.31, 3.31, 3.31]}, "next_atom_beyond_those_A": 3.43, "Voronoi_volume_A3": 20.5, "from_the_nearest_Ir_site_A": 1.29, "Bader_charge_e": 1.54}, "emptiest_Ir_site_before_it_was_emptied": {"height_A": 1.29, "neighbours_A": {"Ir": [2.58, 2.67, 2.67, 2.67, 2.67, 2.68, 2.72, 2.72, 2.76, 2.76, 2.8]}, "next_atom_beyond_those_A": 3.75, "Voronoi_volume_A3": 14.6}, "nearest_atom_to_that_site_now_A": 1.3, "La_to_that_A": 1.3, "over_the_lowest_form_eV": {"r²SCAN": 0.0}}, {"form": "B", "La": {"height_A": 0.48, "neighbours_A": {"Ir": [2.46, 2.65, 2.65]}, "next_atom_beyond_those_A": 3.07, "Voronoi_volume_A3": 20.3, "from_the_nearest_Ir_site_A": 1.31, "Bader_charge_e": 1.44}, "emptiest_Ir_site_before_it_was_emptied": {"height_A": 1.29, "neighbours_A": {"Ir": [2.58, 2.67, 2.67, 2.67, 2.67, 2.68, 2.72, 2.72, 2.76, 2.76, 2.8]}, "next_atom_beyond_those_A": 3.75, "Voronoi_volume_A3": 14.6}, "nearest_atom_to_that_site_now_A": 1.5, "La_to_that_A": 1.5, "over_the_lowest_form_eV": {"r²SCAN": 1.74}}, {"form": "C", "La": {"height_A": 0.0, "neighbours_A": {"Ir": [2.79, 2.79, 2.82, 2.82, 2.88, 2.88, 2.89, 2.91, 2.91, 2.93, 3.01, 3.01]}, "next_atom_beyond_those_A": 3.68, "Voronoi_volume_A3": 17.2, "from_the_nearest_Ir_site_A": 0.2, "Bader_charge_e": 1.37}, "emptiest_Ir_site_before_it_was_emptied": {"height_A": 0.0, "neighbours_A": {"Ir": [2.72, 2.72, 2.74, 2.74, 2.74, 2.74, 2.76, 2.76, 2.76, 2.76, 2.8, 2.8]}, "next_atom_beyond_those_A": 3.9, "Voronoi_volume_A3": 15.0}, "nearest_atom_to_that_site_now_A": 2.46, "La_to_that_A": 5.34, "over_the_lowest_form_eV": {"r²SCAN": 3.22}}, {"form": "D", "La": {"height_A": 0.0, "neighbours_A": {"Ir": [2.78, 2.78, 2.84, 2.84, 2.84, 2.85, 2.87, 2.87, 2.95, 2.96, 2.96, 2.97]}, "next_atom_beyond_those_A": 3.73, "Voronoi_volume_A3": 17.0, "from_the_nearest_Ir_site_A": 0.18, "Bader_charge_e": 1.35}, "emptiest_Ir_site_before_it_was_emptied": {"height_A": 1.29, "neighbours_A": {"Ir": [2.58, 2.67, 2.67, 2.67, 2.67, 2.68, 2.72, 2.72, 2.76, 2.76, 2.8]}, "next_atom_beyond_those_A": 3.75, "Voronoi_volume_A3": 14.6}, "nearest_atom_to_that_site_now_A": 2.52, "La_to_that_A": 4.81, "over_the_lowest_form_eV": {"r²SCAN": 3.32}}, {"form": "E", "La": {"height_A": 1.08, "neighbours_A": {"Ir": [2.57, 2.82, 2.84, 2.85, 2.86, 2.86, 2.87, 2.88, 2.89, 2.9, 2.91]}, "next_atom_beyond_those_A": 3.57, "Voronoi_volume_A3": 16.9, "from_the_nearest_Ir_site_A": 0.21, "Bader_charge_e": 1.3}, "emptiest_Ir_site_before_it_was_emptied": {"height_A": 1.29, "neighbours_A": {"Ir": [2.58, 2.67, 2.67, 2.67, 2.67, 2.68, 2.72, 2.72, 2.76, 2.76, 2.8]}, "next_atom_beyond_those_A": 3.75, "Voronoi_volume_A3": 14.6}, "nearest_atom_to_that_site_now_A": 2.54, "La_to_that_A": 4.66, "over_the_lowest_form_eV": {"r²SCAN": 3.59}}, {"form": "F", "La": {"height_A": 1.09, "neighbours_A": {"Ir": [2.58, 2.83, 2.83, 2.84, 2.84, 2.84, 2.84, 2.86, 2.87, 2.89, 2.91]}, "next_atom_beyond_those_A": 3.61, "Voronoi_volume_A3": 16.7, "from_the_nearest_Ir_site_A": 0.21, "Bader_charge_e": 1.29}, "emptiest_Ir_site_before_it_was_emptied": {"height_A": 1.29, "neighbours_A": {"Ir": [2.58, 2.67, 2.67, 2.67, 2.67, 2.68, 2.72, 2.72, 2.76, 2.76, 2.8]}, "next_atom_beyond_those_A": 3.75, "Voronoi_volume_A3": 14.6}, "nearest_atom_to_that_site_now_A": 2.52, "La_to_that_A": 3.61, "over_the_lowest_form_eV": {"r²SCAN": 3.71}}], "lowest_form_over_the_lowest_state_of_La_here_eV": {"r²SCAN": 0.0, "PBEsol": 0.0, "RPBE": 0.0}, "main_hops": [{"hop": 1, "between_forms": ["B", "E"], "atoms_that_move_A": [["Ir", 2.6], ["La", 1.35]], "La_at_the_top": {"height_A": 0.87, "neighbours_A": {"Ir": [2.48, 2.75, 2.76, 2.88, 2.88, 2.94, 3.02, 3.07, 3.12, 3.14, 3.21]}, "next_atom_beyond_those_A": 3.46, "Voronoi_volume_A3": 18.2, "Bader_charge_e": 1.39}, "top_over_its_two_ends_eV": {"r²SCAN": [2.52, 0.68]}, "top_over_the_lowest_form_eV": {"r²SCAN": 4.27}}, {"hop": 2, "between_forms": ["A", "F"], "atoms_that_move_A": [["Ir", 2.73], ["La", 1.09]], "La_at_the_top": {"height_A": 0.97, "neighbours_A": {"Ir": [2.5, 2.74, 2.81, 2.82, 2.83, 2.91, 2.91, 2.92, 2.93, 2.94, 3.03]}, "next_atom_beyond_those_A": 3.4, "Voronoi_volume_A3": 16.8, "Bader_charge_e": 1.29}, "top_over_its_two_ends_eV": {"r²SCAN": [4.51, 0.8]}, "top_over_the_lowest_form_eV": {"r²SCAN": 4.51}}, {"hop": 3, "between_forms": ["D", "C"], "atoms_that_move_A": [["Ir", 2.77]], "Ir_at_the_top": {"height_A": 0.67, "neighbours_A": {"Ir": [2.39, 2.5, 2.5, 2.79, 2.83, 2.9, 2.92]}, "next_atom_beyond_those_A": 3.39, "Voronoi_volume_A3": 18.2, "Bader_charge_e": 0.1}, "top_over_its_two_ends_eV": {"r²SCAN": [1.63, 1.73]}, "top_over_the_lowest_form_eV": {"r²SCAN": 4.95}}], "lowest_route_along_[1-10]": {"hops_in_a_repeat": 5, "repeat_A": {"[1-10]": 2.72, "[33-2]": 0.0}, "highest_hop": 2, "migration_barrier_eV": {"r²SCAN": 4.51, "PBEsol": 4.4, "RPBE": 4.15}}, "lowest_route_along_[33-2]": {"hops_in_a_repeat": 14, "repeat_A": {"[1-10]": 1.36, "[33-2]": 4.51}, "highest_hop": 3, "migration_barrier_eV": {"r²SCAN": 4.95, "PBEsol": 4.97, "RPBE": 4.52}}}, {"defect": "La as an interstitial, or on a site beside an interstitial Ir atom", "not_calculated": "The learned potential put this defect's forms, and any routes that it found, over 1 eV above another's."}], "result": {"in the perfect crystal": {"carried_in_r²SCAN_by": "La in place of Ir, with one Ir vacancy", "activation_energy_eV": {"r²SCAN": 2.99, "PBEsol": 3.39, "RPBE": 2.84}}, "along [1-10]": {"carried_in_r²SCAN_by": "La in place of Ir, with one Ir vacancy", "activation_energy_eV": {"r²SCAN": 4.51, "PBEsol": 4.4, "RPBE": 4.15}}, "along [33-2]": {"carried_in_r²SCAN_by": "La in place of Ir, with one Ir vacancy", "activation_energy_eV": {"r²SCAN": 4.95, "PBEsol": 4.97, "RPBE": 4.52}}, "segregation_energy_eV_negative_if_bound": {"r²SCAN": -3.05, "PBEsol": -2.66, "RPBE": -2.73}, "easiest_top_over_the_lowest_state_in_the_perfect_crystal_eV": {"r²SCAN": 1.46, "PBEsol": 1.74, "RPBE": 1.42}, "easiest_direction_less_the_perfect_crystal_eV": {"r²SCAN": 1.52, "PBEsol": 1.01, "RPBE": 1.31}, "agreement": "The methods agree on the sign. In r²SCAN, PBEsol and RPBE the activation energy is higher along the boundary. They span 0.51 eV, or 34% of the largest.", "with_the_segregation_energy_counted": {"about": "That difference plus the segregation energy is the change in the activation energy of the flux of La, while it's dilute and in equilibrium with the perfect crystal. A strongly bound one soon fills its sites, and then gains less.", "easiest_direction_less_the_perfect_crystal_eV": {"r²SCAN": -1.53, "PBEsol": -1.65, "RPBE": -1.42}, "agreement": "The methods agree on the sign. In r²SCAN, PBEsol and RPBE that flux has a lower activation energy along the boundary. They span 0.23 eV, or 14% of the largest."}, "log10_rates": {"about": "The common logarithm of (kT/h) exp(−E/kT), per second, with that activation energy as E. The prefactor is assumed, and entropies and correlation are left out, so it may be off by a few powers of ten.", "at_100_C": {"easiest direction": {"r²SCAN": -48.0, "PBEsol": -46.5, "RPBE": -43.2, "spread": 4.8}, "perfect crystal": {"r²SCAN": -27.5, "PBEsol": -32.9, "RPBE": -25.5, "spread": 7.4}}, "at_400_C": {"easiest direction": {"r²SCAN": -20.6, "PBEsol": -19.8, "RPBE": -17.9, "spread": 2.7}, "perfect crystal": {"r²SCAN": -9.2, "PBEsol": -12.2, "RPBE": -8.1, "spread": 4.1}}}}, "structures": {"of": "La in place of Ir, with one Ir vacancy, at the boundary, relaxed in r²SCAN", "cell_A": [[9.5158, -4.5086, 0.0], [0.0, 9.0173, 0.0], [0.0, 0.0, 25.7641]], "boundary_at_z_A": 12.88, "symbols": "Ir Ir Ir Ir Ir Ir Ir Ir Ir Ir Ir Ir Ir Ir Ir Ir Ir Ir Ir Ir Ir Ir Ir Ir Ir Ir Ir Ir Ir Ir Ir Ir Ir Ir Ir Ir Ir Ir Ir Ir Ir Ir Ir Ir Ir Ir Ir Ir Ir Ir Ir Ir Ir Ir Ir Ir Ir Ir Ir Ir Ir Ir Ir Ir Ir Ir Ir Ir Ir Ir Ir Ir Ir Ir Ir Ir Ir Ir Ir Ir Ir Ir Ir Ir Ir Ir Ir Ir Ir Ir Ir Ir Ir Ir Ir Ir Ir Ir Ir Ir Ir Ir Ir Ir Ir Ir Ir Ir Ir Ir Ir Ir Ir Ir Ir Ir Ir Ir Ir Ir Ir Ir Ir Ir Ir Ir Ir Ir Ir Ir Ir Ir Ir Ir Ir Ir Ir Ir Ir Ir Ir Ir Ir Ir Ir Ir Ir Ir Ir Ir Ir Ir La", "lowest_form_A": [[0.68, 2.23, 0.0], [2.04, 0.2, 1.29], [2.04, 0.2, 24.47], [2.04, 6.74, 0.0], [3.4, 4.71, 1.29], [3.4, 4.71, 24.47], [3.4, 2.23, 0.0], [4.76, 0.2, 1.29], [4.76, 0.2, 24.47], [4.76, 6.74, 0.0], [6.12, 4.71, 1.29], [6.12, 4.71, 24.47], [6.12, 2.23, 0.0], [7.48, 0.2, 1.29], [7.48, 0.2, 24.47], [7.48, 6.74, 0.0], [8.84, 4.71, 1.29], [8.84, 4.71, 24.47], [8.84, 2.23, 0.0], [10.2, 0.2, 1.29], [10.2, 0.2, 24.47], [2.04, 2.67, 2.34], [0.68, 0.62, 3.56], [3.39, 3.07, 4.7], [2.04, 1.03, 5.87], [2.04, 3.49, 7.04], [0.69, 1.45, 8.19], [3.38, 3.9, 9.36], [2.04, 1.87, 10.58], [3.58, 2.1, 12.88], [2.04, 1.87, 15.18], [3.38, 3.9, 16.4], [0.69, 1.45, 17.57], [2.04, 3.49, 18.73], [2.04, 1.03, 19.89], [3.4, 3.07, 21.07], [0.68, 0.62, 22.21], [2.04, 2.67, 23.42], [3.4, 7.18, 2.34], [2.04, 5.13, 3.56], [4.76, 7.58, 4.7], [3.4, 5.53, 5.87], [3.4, 7.99, 7.02], [2.04, 5.94, 8.23], [4.76, 8.41, 9.31], [3.39, 6.33, 10.54], [3.44, 8.83, 11.55], [4.73, 6.77, 12.88], [3.44, 8.83, 14.21], [3.39, 6.33, 15.22], [4.76, 8.41, 16.46], [2.04, 5.95, 17.54], [3.4, 7.99, 18.75], [3.4, 5.54, 19.89], [4.76, 7.58, 21.07], [2.04, 5.13, 22.2], [3.4, 7.18, 23.42], [4.76, 2.67, 2.34], [3.4, 0.62, 3.56], [6.11, 3.07, 4.7], [4.75, 1.03, 5.86], [4.76, 3.49, 7.02], [3.39, 1.45, 8.19], [6.12, 3.9, 9.31], [4.75, 1.87, 10.51], [4.8, 4.28, 11.59], [6.18, 2.27, 12.88], [4.8, 4.28, 14.17], [4.75, 1.87, 15.26], [6.12, 3.9, 16.45], [3.39, 1.45, 17.57], [4.76, 3.49, 18.74], [4.75, 1.03, 19.9], [6.11, 3.07, 21.06], [3.4, 0.62, 22.21], [4.76, 2.67, 23.42], [6.12, 7.18, 2.35], [4.76, 5.13, 3.56], [7.49, 7.58, 4.7], [6.12, 5.53, 5.86], [6.12, 7.99, 7.0], [4.76, 5.95, 8.2], [7.48, 8.41, 9.31], [6.11, 6.35, 10.53], [6.1, 8.82, 11.58], [7.42, 6.78, 12.88], [6.1, 8.82, 14.18], [6.11, 6.35, 15.23], [7.47, 8.41, 16.45], [4.76, 5.95, 17.57], [6.12, 7.99, 18.76], [6.12, 5.53, 19.9], [7.49, 7.58, 21.06], [4.76, 5.13, 22.21], [6.12, 7.18, 23.42], [7.48, 2.67, 2.35], [6.12, 0.62, 3.56], [8.84, 3.07, 4.7], [7.48, 1.02, 5.86], [7.48, 3.48, 7.0], [6.12, 1.43, 8.18], [8.84, 3.9, 9.31], [7.48, 1.84, 10.53], [7.49, 4.31, 11.58], [8.87, 2.26, 12.88], [7.5, 4.31, 14.18], [7.48, 1.84, 15.23], [8.83, 3.9, 16.46], [6.12, 1.43, 17.58], [7.48, 3.48, 18.76], [7.48, 1.02, 19.9], [8.84, 3.07, 21.07], [6.12, 0.62, 22.21], [7.48, 2.67, 23.42], [8.84, 7.18, 2.34], [7.48, 5.13, 3.56], [10.2, 7.58, 4.7], [8.84, 5.54, 5.86], [8.84, 8.0, 7.02], [7.48, 5.94, 8.18], [10.22, 8.4, 9.36], [8.84, 6.38, 10.51], [8.8, 8.79, 11.59], [10.02, 6.61, 12.88], [8.8, 8.79, 14.17], [8.85, 6.38, 15.26], [10.22, 8.4, 16.4], [7.48, 5.94, 17.58], [8.84, 8.0, 18.74], [8.84, 5.54, 19.9], [10.2, 7.58, 21.07], [7.48, 5.13, 22.21], [8.84, 7.18, 23.42], [10.2, 2.67, 2.34], [8.84, 0.62, 3.56], [11.56, 3.07, 4.7], [10.2, 1.03, 5.87], [10.2, 3.48, 7.02], [8.84, 1.44, 8.19], [11.56, 3.88, 9.33], [10.21, 1.82, 10.54], [10.16, 4.32, 11.55], [11.56, 2.59, 12.88], [10.16, 4.32, 14.21], [10.21, 1.82, 15.22], [11.56, 3.88, 16.43], [8.84, 1.44, 17.57], [10.2, 3.48, 18.75], [10.2, 1.03, 19.89], [11.56, 3.07, 21.07], [8.84, 0.62, 22.21], [10.2, 2.67, 23.42], [2.04, 4.42, 12.88]], "top_of_the_easiest_route_A": [[0.68, 2.23, 0.0], [2.04, 0.2, 1.29], [2.04, 0.2, 24.47], [2.04, 6.74, 0.0], [3.4, 4.71, 1.29], [3.4, 4.71, 24.47], [3.4, 2.23, 0.0], [4.76, 0.2, 1.29], [4.76, 0.2, 24.47], [4.76, 6.74, 0.0], [6.12, 4.71, 1.29], [6.12, 4.71, 24.47], [6.12, 2.23, 0.0], [7.48, 0.2, 1.29], [7.48, 0.2, 24.47], [7.48, 6.74, 0.0], [8.84, 4.71, 1.29], [8.84, 4.71, 24.47], [8.84, 2.23, 0.0], [10.2, 0.2, 1.29], [10.2, 0.2, 24.47], [2.04, 2.67, 2.34], [0.67, 0.62, 3.56], [3.38, 3.07, 4.69], [2.02, 1.02, 5.86], [2.02, 3.49, 7.04], [0.65, 1.44, 8.18], [3.39, 3.88, 9.33], [2.02, 1.78, 10.51], [3.54, 2.11, 12.89], [2.08, 1.92, 15.16], [3.47, 3.88, 16.57], [0.71, 1.44, 17.57], [2.06, 3.49, 18.76], [2.06, 1.03, 19.91], [3.42, 3.07, 21.08], [0.69, 0.62, 22.21], [2.04, 2.67, 23.42], [3.4, 7.18, 2.34], [2.03, 5.13, 3.56], [4.74, 7.58, 4.68], [3.38, 5.53, 5.86], [3.37, 7.98, 7.0], [2.01, 5.93, 8.21], [4.73, 8.42, 9.3], [3.41, 6.38, 10.51], [3.38, 8.81, 11.58], [4.73, 6.77, 12.88], [3.46, 8.83, 14.21], [3.47, 6.44, 15.3], [4.8, 8.44, 16.47], [2.06, 5.96, 17.57], [3.42, 8.0, 18.76], [3.42, 5.54, 19.91], [4.78, 7.58, 21.07], [2.05, 5.13, 22.21], [3.4, 7.18, 23.42], [4.76, 2.67, 2.34], [3.39, 0.62, 3.55], [6.09, 3.07, 4.7], [4.74, 1.02, 5.85], [4.75, 3.48, 6.99], [3.38, 1.44, 8.18], [6.07, 3.9, 9.35], [4.72, 1.87, 10.54], [4.77, 4.3, 11.73], [6.15, 2.29, 12.9], [2.88, 4.3, 14.19], [4.78, 1.89, 15.25], [6.13, 3.9, 16.44], [3.43, 1.45, 17.61], [4.8, 3.49, 18.78], [4.78, 1.03, 19.91], [6.14, 3.07, 21.09], [3.41, 0.62, 22.21], [4.77, 2.67, 23.42], [6.12, 7.18, 2.34], [4.75, 5.13, 3.55], [7.46, 7.58, 4.69], [6.1, 5.53, 5.85], [6.08, 7.99, 6.99], [4.73, 5.94, 8.19], [7.42, 8.39, 9.3], [6.08, 6.34, 10.55], [6.04, 8.8, 11.59], [7.41, 6.74, 12.91], [6.13, 8.83, 14.18], [6.13, 6.33, 15.23], [7.5, 8.41, 16.45], [4.8, 5.97, 17.57], [6.15, 8.0, 18.76], [6.14, 5.54, 19.91], [7.51, 7.59, 21.06], [4.77, 5.13, 22.21], [6.13, 7.18, 23.42], [7.47, 2.67, 2.35], [6.1, 0.62, 3.55], [8.82, 3.07, 4.69], [7.46, 1.02, 5.85], [7.44, 3.48, 7.02], [6.09, 1.43, 8.18], [8.78, 3.92, 9.3], [7.42, 1.84, 10.53], [7.46, 4.29, 11.62], [8.86, 2.24, 12.89], [7.47, 4.3, 14.2], [7.48, 1.86, 15.22], [8.86, 3.88, 16.44], [6.15, 1.46, 17.59], [7.5, 3.49, 18.76], [7.5, 1.03, 19.91], [8.85, 3.08, 21.06], [6.13, 0.62, 22.21], [7.49, 2.67, 23.43], [8.83, 7.18, 2.34], [7.47, 5.13, 3.55], [10.18, 7.58, 4.69], [8.82, 5.53, 5.86], [8.79, 7.99, 6.99], [7.44, 5.94, 8.18], [10.15, 8.39, 9.3], [8.82, 6.35, 10.52], [8.66, 8.78, 11.59], [10.03, 6.58, 12.89], [8.83, 8.8, 14.16], [8.86, 6.37, 15.25], [10.26, 8.41, 16.41], [7.51, 5.94, 17.58], [8.87, 8.0, 18.74], [8.86, 5.54, 19.9], [10.22, 7.59, 21.07], [7.49, 5.14, 22.21], [8.84, 7.18, 23.43], [10.19, 2.67, 2.34], [8.82, 0.62, 3.56], [11.54, 3.07, 4.69], [10.18, 1.02, 5.86], [10.16, 3.48, 7.0], [8.8, 1.43, 8.18], [11.52, 3.86, 9.31], [10.12, 1.89, 10.46], [10.15, 4.28, 11.58], [11.58, 2.44, 12.93], [10.21, 4.3, 14.21], [10.24, 1.8, 15.21], [11.59, 3.91, 16.45], [8.86, 1.43, 17.56], [10.22, 3.49, 18.75], [10.21, 1.03, 19.9], [11.57, 3.08, 21.08], [8.85, 0.62, 22.21], [10.2, 2.67, 23.42], [1.86, 4.32, 11.91]]}, "run_times": ["search for forms and paths on the learned potential PET-MAD, 16 runs (107 to 154 atoms): 2 to 3,001 s each on 8 vCPUs (AMD EPYC, Intel Xeon).", "search for forms and paths on the learned potential PET-MAD, 2 runs (153 to 155 atoms): 3,121 to 6,051 s each on 16 vCPUs (AMD EPYC, Intel Xeon).", "force constants on the learned potential PET-MAD, from which DFT's optimiser starts, 9 runs (153 to 154 atoms): 42 to 188 s each on 8 vCPUs (AMD EPYC, Intel Xeon).", "r²SCAN relaxations of forms, paths and saddles in the DFT code, 12 runs (153 to 154 atoms): 11 to 110 s each on one H100.", "r²SCAN single point, with a search for lower electronic states, in the DFT code, 14 runs (107 to 154 atoms): 41 to 82 s each on one H100.", "PBEsol stresses of the perfect crystal, for its lattice, in the DFT code (1 atoms): 5 s on 16 vCPUs (AMD EPYC).", "PBEsol single point, with a search for lower electronic states, in the DFT code, 4 runs (153 to 154 atoms): 25 to 26 s each on one H100.", "RPBE stresses of the perfect crystal, for its lattice, in the DFT code (1 atoms): 5 s on 16 vCPUs (AMD EPYC).", "RPBE single point, with a search for lower electronic states, in the DFT code, 4 runs (153 to 154 atoms): 26 to 33 s each on one H100.", "r²SCAN single point, with a search for lower electronic states, in the DFT code, 2 runs (108 to 154 atoms): 49 to 67 s each on one H200.", "PBEsol single point, with a search for lower electronic states, in the DFT code (154 atoms): 23 s on one H200.", "RPBE single point, with a search for lower electronic states, in the DFT code (154 atoms): 34 s on one H200.", "r²SCAN relaxations of forms, paths and saddles in the DFT code, 4 runs (107 to 108 atoms): 448 to 2,691 s each on 8 vCPUs (AMD EPYC 9755).", "PBEsol single point, with a search for lower electronic states, in the DFT code, 4 runs (107 to 108 atoms): 218 to 263 s each on 8 vCPUs (AMD EPYC, AMD EPYC 9755).", "RPBE single point, with a search for lower electronic states, in the DFT code, 4 runs (107 to 108 atoms): 258 to 310 s each on 8 vCPUs (AMD EPYC, AMD EPYC 9755)."]}